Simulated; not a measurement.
{"material": "amorphous As₁₅Ge₇Se₇₈", "nominal_atomic_percent": {"As": 15.0, "Ge": 7.0, "Se": 78.0}, "how_its_cells_were_made": "A learned potential (a NEP) cooled 6 melts of about 100 atoms (starting temperature 1200 K) at 0.7 K/ps, under 0.3 GPa, and another, PET-MAD, annealed them. VASP, in r²SCAN+rVV10 without spin, then relaxed each glass's atoms and volume at 0 K. The melts were cooled under a load, which was chosen to bring six trial glasses near their measured densities. So fast a quench leaves more disorder than a real glass has, and the composition may really crystallise or unmix.", "cell": "Number 1 of 6. One cell's values scatter about the glass's.", "atoms_in_the_cell": {"As": 14, "Ge": 7, "Se": 76}, "structure": {"method": "A learned potential's quench, last relaxed in r²SCAN+rVV10 by our DFT code.", "cubic_cell_side_angstrom": 14.374, "positions_angstrom": {"As": [[9.08, 4.47, 12.98], [3.18, 11.74, 5.32], [10.67, 8.72, 11.42], [3.63, 2.24, 7.37], [0.3, 2.44, 5.95], [2.14, 5.45, 11.76], [4.9, 4.18, 13.94], [3.78, 8.18, 3.04], [5.81, 11.06, 8.58], [0.93, 8.08, 7.4], [6.28, 7.28, 5.75], [8.1, 11.33, 1.32], [6.33, 2.26, 11.49], [11.13, 2.36, 6.42]], "Ge": [[10.62, 13.77, 3.31], [11.62, 11.89, 12.77], [13.63, 6.87, 11.64], [12.96, 2.17, 2.69], [11.49, 4.98, 1.05], [7.08, 14.11, 3.38], [5.78, 5.3, 2.78]], "Se": [[12.8, 8.05, 2.4], [1.54, 8.73, 3.92], [6.88, 1.92, 7.55], [10.47, 13.88, 0.93], [0.81, 6.97, 5.26], [1.11, 0.38, 0.85], [12.81, 0.12, 3.91], [5.35, 9.18, 4.6], [0.31, 11.1, 7.38], [6.99, 9.18, 1.23], [12.78, 7.0, 9.42], [9.45, 4.11, 6.7], [6.39, 9.4, 13.31], [1.42, 7.78, 11.76], [13.51, 10.84, 11.76], [2.71, 5.18, 14.06], [3.13, 1.39, 0.41], [3.73, 11.48, 9.86], [12.54, 10.48, 6.65], [11.15, 1.12, 8.52], [7.88, 2.32, 9.66], [4.0, 7.09, 9.45], [12.13, 7.9, 13.15], [9.64, 10.57, 12.6], [8.67, 7.39, 11.79], [5.46, 3.76, 7.1], [3.45, 2.52, 2.54], [7.57, 6.19, 3.99], [3.72, 5.92, 3.81], [6.92, 9.44, 9.99], [1.5, 11.78, 2.12], [0.36, 3.35, 3.73], [13.62, 6.02, 1.37], [1.43, 10.0, 0.64], [10.75, 6.12, 6.57], [3.32, 8.55, 7.67], [9.76, 6.61, 1.17], [6.26, 7.34, 9.08], [2.8, 10.7, 13.22], [7.11, 12.87, 9.44], [11.37, 3.8, 13.36], [8.25, 13.34, 7.39], [0.58, 13.43, 7.15], [14.25, 4.62, 12.04], [12.31, 12.39, 0.62], [10.95, 3.42, 2.77], [3.74, 11.83, 2.97], [5.16, 12.88, 6.15], [12.66, 10.82, 4.3], [12.96, 3.8, 6.99], [10.57, 13.36, 7.73], [8.99, 0.82, 4.28], [6.37, 12.56, 0.13], [8.16, 8.78, 6.14], [10.73, 7.37, 3.19], [9.27, 5.38, 10.74], [7.29, 11.78, 3.6], [14.2, 12.73, 10.45], [0.38, 6.04, 8.52], [6.19, 5.96, 0.54], [2.1, 3.92, 6.56], [8.41, 2.17, 12.75], [10.42, 11.47, 4.03], [4.16, 8.78, 13.18], [5.75, 2.9, 2.85], [13.49, 0.1, 11.83], [13.69, 1.91, 0.43], [2.41, 0.56, 10.5], [3.47, 2.53, 9.78], [6.96, 0.28, 1.04], [5.34, 0.46, 4.86], [11.19, 13.98, 11.71], [9.43, 7.63, 7.76], [5.73, 4.63, 11.73], [3.99, 13.35, 11.25], [1.67, 13.59, 5.05]]}}, "density": {"method": "The volume that VASP's r²SCAN+rVV10 gave after the learned potential's quench.", "known_error": "It was about 4% under the measured density in 32 chalcogenide glasses and films.", "g_per_cm3": 4.23}, "thermal_conductivity": {"method": "Calculated by the harmonic theory of Allen and Feldman, in r²SCAN+rVV10 without spin, by our plane-wave PAW DFT code. That relaxed the cell's atoms again at its volume, to 0.003 eV/Å, and found its force constants by perturbation theory, at 300 eV and Γ. They were interpolated to 4×4×4 wavevectors, with the long-ranged forces of the Born charges. A mode's diffusivity sums its couplings to the others by the heat flux, and we gave that sum's delta function a Gaussian's standard deviation of 0.37 meV, which is four spacings of the lower half of the modes. The modes have Bose–Einstein statistics, and the structure is frozen at every temperature. Anharmonicity, the long free paths of sound waves, any electrons' heat and a film's interfaces are left out.", "known_error": "It usually reads low, and it failed its check on changes. For about 35 chalcogenide glasses and films at room temperature, it gave a median of about 0.75 of the measured value, and 0.6 to 1.15 for eight in ten. Most bulk selenides read about 0.7, as did Ge₂Sb₂Te₅, the best-measured film, while one laboratory's films and two Te-rich glasses mostly read high. It followed the changes among bulk Ge–Ga–Se glasses, but among like tellurides it did worse than assuming none. Other temperatures are unchecked, and many such glasses soften or crystallise below 600 K.", "at_300_k_w_per_m_k": 0.137, "along_x_y_and_z_at_300_k_w_per_m_k": [0.157, 0.12, 0.133], "by_temperature_w_per_m_k": {"100 K": 0.125, "150 K": 0.131, "200 K": 0.135, "250 K": 0.136, "300 K": 0.137, "400 K": 0.138, "500 K": 0.138, "600 K": 0.139}}, "dielectric_response": {"method": "Perturbation theory in r²SCAN+rVV10 by our DFT code, on one shifted k-point, with the ions' part from the harmonic modes at Γ. One soft mode can dominate that part in a cell.", "known_error": "These weren't checked against measurements, and defect levels in a quenched cell's gap can inflate them. In 99 chalcogenide cells the electronic constant was a median 6% above that of a method in VASP, and the static one 9%.", "electronic_dielectric_constant": 7.0, "static_dielectric_constant": 8.61, "mean_born_charges_e": {"As": 1.59, "Ge": 2.4, "Se": -0.52}}, "run_times": ["r²SCAN+rVV10 relaxation, perturbation theory with a field and Allen–Feldman sums in our DFT code (97 atoms): 933 s on 16 vCPUs (AMD EPYC)."]}